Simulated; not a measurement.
{"formula": "CaMg6Ga", "space_group": "Amm2", "property": "plasma frequency and Fermi velocity", "method": {"name": "r²SCAN", "program": "The DFT code and BoltzTraP2 26.3.1", "known_error": "In our tests on 28 metals, its plasma frequencies missed the measured ones by 13% in the median and were mostly too high, most of all in the magnets Fe and FeSn, at 1.7 and 2.6 times the measured."}, "notes": ["BoltzTraP2 interpolated the bands from 3316 irreducible k-points. The sums over the Fermi surface are at 300 K, without spin–orbit coupling. The plasma frequency is Drude's, unscreened. All electrons are taken to have one mean free path λ, which isn't calculated. Correlations that make electrons heavier are left out."], "values": {"plasma_frequency_eV": 4.69, "rms_fermi_velocity_1e5_m_per_s": 6.98, "resistivity_times_mean_free_path_1e-16_ohm_m2": 16.5, "lowest_plasma_frequency_eV": 4.08, "highest_plasma_frequency_eV": 5.39, "resistivity_times_mean_free_path_along_best_axis_1e-16_ohm_m2": 13.5, "resistivity_times_mean_free_path_along_worst_axis_1e-16_ohm_m2": 19.4}, "structure": {"cell": {"a": 5.082, "b": 6.227, "c": 11.843}, "sites": [["Ca", "2a", 0, 0, 0], ["Mg", "2b", 0.5, 0, 0.1631], ["Mg", "2b", 0.5, 0, 0.6344], ["Mg", "4d", 0, 0.2477, 0.7459], ["Mg", "4e", 0.5, 0.2464, 0.3964], ["Ga", "2a", 0, 0, 0.4672]], "relaxed_in": "r²SCAN", "starting_structure": "a calculated one from the Alexandria database"}, "ground_state": {"method": "r²SCAN", "program": "dft", "energy_above_hull_meV_per_atom": 116, "magnetic_order": "none"}, "notes_on_the_results": {"notes": ["The plasma frequency is 5.39 eV along c, 4.51 along a and 4.08 along b, with a root mean square of 4.69. On their own k-mesh, these sums have 0.41 states per eV and atom at the Fermi level.", "The resistivity times λ is 13.5 × 10⁻¹⁶ Ω m² along c, 17.9 along a and 19.4 along b, with a harmonic mean of 16.5."]}, "run_times": {"this_property": ["r²SCAN single point with band energies (8 atoms, 240 k-points, bands at 80 k-points): 24 s on 4 vCPUs (AMD EPYC).", "r²SCAN single point with band energies, 9 runs (8 atoms, 240 k-points): from 11 s (bands at 195 k-points) to 41 s (bands at 1,658 k-points) on 16 vCPUs, summing to 3.3 min.", "BoltzTraP2, band interpolation and Boltzmann transport, 4 runs (8 atoms, 7 bands): from 8 s (195 irreducible k-points) to 11 s (1,269 irreducible k-points) on 4 vCPUs (AMD EPYC), summing to 37 s.", "BoltzTraP2, band interpolation and Boltzmann transport (8 atoms, 7 bands, 3,316 irreducible k-points): 35 s on 32 vCPUs (AMD EPYC).", "Together these used 76 vCPU-minutes."]}}